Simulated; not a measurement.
{"material": "A free film of monoclinic (P2₁/c) Hf0.5Zr0.5O2 with (100) faces, 6 layers of cations thick, at its crystal's own lattice, with 1 × (O replaced by 2 F) on each face of the cell", "series": ["A free film of monoclinic (P2₁/c) Hf0.5Zr0.5O2 with (100) faces, 6 layers of cations thick, at its crystal's own lattice, with both faces ended alike. What changes is the ending.", "A free film of Hf0.5Zr0.5O2 with faces that come from the fluorite cube's {100}, 6 layers of cations thick, at its crystal's own lattice, with 1 × (O replaced by 2 F) on each face of the cell. What changes is the phase and its face.", "A free film of a compound in the phase monoclinic (P2₁/c) with (100) faces, 6 layers of cations thick, at its crystal's own lattice, with 1 × (O replaced by 2 F) on each face of the cell. What changes is the compound.", "A free film of monoclinic (P2₁/c) Hf0.5Zr0.5O2 with (100) faces, 6 layers of cations thick, at its crystal's own lattice, with n × (O replaced by 2 F) on each face of the cell. What changes is the number n."], "method": "Plane-wave PAW DFT in VASP 6.6.1, with static nuclei and a 600 eV cutoff, on a neutral periodic film of Hf6Zr6O22F4 with 14 Å of vacuum and a dipole correction. It was cut from the crystal's r²SCAN+rVV10 structure (indexed on a cell of 5.107, 5.209 and 5.268 Å at 90.0°, 99.2° and 90.0°), with a face of 5.209 × 5.268 Å at 90.0°. Hf and Zr fill alternate planes, which cross the film. Energies are on a 2×2 k-mesh that is shifted off Γ. Levels are on a 2×2 one with Γ, which can miss a band's edge, and so are HSE06's energies, as differences from r²SCAN+rVV10's. One-shot HSE06 is HSE06's energy and levels on r²SCAN+rVV10's orbitals, without self-consistency. There is no vibrational energy, substrate or electrode. The learned potential PET-MAD, with an electrostatic term of ours, relaxed 429 arrangements of a face on 1 cut of the crystal, with the inside held, and then 39 whole films. It also relaxed 8 starts made from the forms that like films take at another thickness or strain, in a smaller cell or in a like compound, or from its own with Hf and Zr exchanged. This film comes from such a start. With steps from PET-MAD, r²SCAN+rVV10 relaxed 5 structures, and this is the lowest that keeps the phase. The others ended +0.02, +0.02, +0.05 and +0.05 eV from it. No larger cell was searched, and no other phase unless this film or a like one fell into it. Every atom was free, with no symmetry. The other functionals' values are single points on that structure and on its crystal's. By our own marks, a film keeps its phase if at most a twentieth of its middle layers' bonds break, as few are new, and as vectors they lie within 0.42 Å of the crystal's on average. A bond that moves by over 1.2 Å counts as broken.", "known_errors": ["We have no measured energy for this sort of ending.", "The crystals' ionisation energies in HSE06, one-shot or self-consistent, against 9 from photoemission on oxides and GaN: 7% off on average (our mark is 10%), and 3 are too large in size; the changes between them are 71% off (mark 50%), and 24 of 27 go the right way. This missed our marks.", "A search with twice the effort, from another seed, found a lower form, by over 0.02 J/m², in 3 of 34 films with an ending or moved ions that keep their phase. The largest gain was 0.09 J/m², or 8% of their mean surface energy.", "The records give the forms so found, but a film with no such start may have missed as much.", "In PBEsol, Quantum ESPRESSO's energies for each area differ from VASP's by 1.1% on average, in 82 of our bare films.", "On average over the 306 of our bare Hf0.5Zr0.5O2 films that had both, one-shot HSE06 differs from self-consistent HSE06 by 0.2% in the energy for each area, +0.05 eV (+0.6%) in the ionisation energy and +0.13 eV (+2.4%) in the gap."], "thickness_at_the_crystal's_density_nm": 1.51, "r²SCAN+rVV10_phase": "Of the 40 bonds that its middle has as cut, it has broken 0, and it has made 0 new. As vectors they lie 0.02 Å from the crystal's. The coordination there is 6.8. So it keeps its phase.", "energies": {"about": "The film's energy over that of its crystal and the gases, for the area of its two faces, so it's their mean. The cell takes up 4 HF and gives off 2 H2O, as free molecules at 0 K.", "surface_energy_J_per_m2": {"r²SCAN+rVV10": 0.556, "r²SCAN": 0.362, "PBEsol": 0.381, "LDA": 0.471, "one-shot HSE06": 0.349, "HSE06": 0.343, "spread_as_percent_of_the_main_value": 38}, "the_compound's_usual_phase": "monoclinic (P2₁/c)", "the_film's_energy_over_that_phase's_crystal_and_the_gases_meV_per_cation": {"r²SCAN+rVV10": 158.7, "r²SCAN": 103.3, "PBEsol": 108.8, "LDA": 134.4, "one-shot HSE06": 99.5, "HSE06": 97.9}, "coverage": "3.64 × (O replaced by 2 F) per nm²", "energy_of_the_change_from_the_bare_film_eV": {"for": "each (O replaced by 2 F)", "r²SCAN+rVV10": -2.583, "r²SCAN": -2.524, "PBEsol": -2.253, "LDA": -2.478, "one-shot HSE06": -2.345, "HSE06": -2.349, "methods_agree_on_the_sign": "yes"}}, "r²SCAN+rVV10_stress": {"about": "The film's stress beyond its crystal's, as the mean of its two faces. It's positive where a face would shrink, and x is along the cell's first axis.", "surface_stress_N_per_m": {"xx": 0.72, "yy": 0.32, "xy": 0.02}}, "levels_eV": {"the_top's_vacuum_over_the_bottom's": {"r²SCAN+rVV10": 0.01, "r²SCAN": 0.01, "PBEsol": 0.01, "LDA": 0.01, "HSE06": 0.01}, "about_the_edges": "Against the vacuum beside each face. The film's own edges are its last filled and first empty levels, wherever in the film they lie. The crystal's edges are those of the bulk, placed by the mean potential at the middle layers' cations, so they leave out surface states and confinement.", "the_film's_own_edges": {"r²SCAN+rVV10": {"top": {"ionisation_energy": 9.06, "electron_affinity": 4.65}, "bottom": {"ionisation_energy": 9.06, "electron_affinity": 4.64}, "gap": 4.41}, "one-shot HSE06": {"top": {"ionisation_energy": 9.8, "electron_affinity": 4.19}, "bottom": {"ionisation_energy": 9.79, "electron_affinity": 4.18}, "gap": 5.61}, "HSE06": {"top": {"ionisation_energy": 9.89, "electron_affinity": 4.38}, "bottom": {"ionisation_energy": 9.89, "electron_affinity": 4.38}, "gap": 5.51}}, "the_crystal's_edges": {"r²SCAN+rVV10": {"top": {"ionisation_energy": 9.04, "electron_affinity": 4.77}, "bottom": {"ionisation_energy": 9.03, "electron_affinity": 4.77}, "gap": 4.27}, "one-shot HSE06": {"top": {"ionisation_energy": 9.77, "electron_affinity": 4.32}, "bottom": {"ionisation_energy": 9.77, "electron_affinity": 4.32}, "gap": 5.45}, "HSE06": {"top": {"ionisation_energy": 9.87, "electron_affinity": 4.51}, "bottom": {"ionisation_energy": 9.86, "electron_affinity": 4.51}, "gap": 5.35}}, "change_in_the_crystal's_ionisation_energy_from_the_bare_film_as_the_faces'_mean": {"r²SCAN+rVV10": 1.2, "one-shot HSE06": 1.21, "HSE06": 1.29, "methods_agree_on_the_sign": "yes"}}, "r²SCAN+rVV10_structure": {"about": "Coordinations are Hoppe's effective ones, with their weighted bond lengths. An anion's charge is Bader's, with its hydrogens'. A face's anions are those down to 1.2 Å under its outer layer of cations.", "space_group_within_0.05_A": "P1", "its_cut_leaves_two_like_faces": true, "the_crystal": {"coordination": 6.7, "bond_A": 2.134, "bader_charge_e": 2.66, "anions": ["4 O on 3 cations at 2.09 Å, -1.31 e", "4 O on 4 cations at 2.20 Å, -1.36 e"]}, "layers_of_cations_from_the_top": {"coordination": [5.5, 6.7, 6.8, 6.8, 6.7, 5.5], "bond_A": [2.071, 2.133, 2.135, 2.135, 2.133, 2.071], "bader_charge_e": [2.66, 2.66, 2.66, 2.66, 2.66, 2.66]}, "spacings_between_them_A": [2.275, 2.795, 2.249, 2.795, 2.275], "their_changes_from_the_crystal's_percent": [1.1, 0.1, -0.1, 0.2, 1.1], "each_face's_anions_and_any_foreign_ones_inside": {"top": ["1 F on 1 cation at 1.90 Å, -0.68 e", "1 F on 2 cations at 2.10 Å, -0.74 e", "1 O on 2 cations at 1.95 Å, -1.19 e", "2 O on 4 cations at 2.22 Å, -1.37 e"], "bottom": ["1 F on 1 cation at 1.90 Å, -0.68 e", "1 F on 2 cations at 2.10 Å, -0.74 e", "1 O on 2 cations at 1.96 Å, -1.19 e", "2 O on 4 cations at 2.22 Å, -1.37 e"]}, "cell_A": [[5.209, 0.0, 0.0], [0.0, 5.268, 0.0], [0.0, 0.0, 29.7]], "fractional_positions": {"F": "0.1674 0.6629 0.7637; 0.6550 0.5321 0.7441; 0.1525 0.2633 0.2561; 0.6637 0.1411 0.2363", "O": "0.7709 0.0361 0.7425; 0.2476 0.9985 0.6823; 0.2481 0.4925 0.6778; 0.7647 0.4829 0.6630; 0.7345 0.9918 0.6569; 0.1583 0.8976 0.5986; 0.3446 0.3907 0.5967; 0.8467 0.2496 0.5724; 0.6582 0.7423 0.5721; 0.2636 0.1597 0.5091; 0.2461 0.6574 0.5090; 0.7461 0.1382 0.4911; 0.7635 0.6358 0.4910; 0.1579 0.0533 0.4280; 0.3466 0.5461 0.4277; 0.8447 0.4054 0.4034; 0.6582 0.8983 0.4015; 0.2340 0.8041 0.3432; 0.2645 0.3132 0.3370; 0.7479 0.3039 0.3224; 0.7473 0.7982 0.3177; 0.2716 0.7602 0.2576", "Zr": "0.9536 0.7518 0.7143; 0.4553 0.7302 0.6319; 0.9609 0.9040 0.5382; 0.4609 0.8915 0.4618; 0.9551 0.0658 0.3681; 0.4534 0.0456 0.2858", "Hf": "0.5501 0.2338 0.7029; 0.0437 0.2365 0.6321; 0.5463 0.4044 0.5375; 0.0462 0.3912 0.4625; 0.5435 0.5598 0.3680; 0.0498 0.5626 0.2971"}}, "run_times": ["a crystal's r²SCAN+rVV10 relaxation in VASP, with steps from PET-MAD (12 atoms): 255 s on 16 vCPUs (AMD EPYC).", "a search of the faces with the learned potential PET-MAD, 5 runs (36 to 38 atoms): 104 to 163 s each on 16 vCPUs (AMD EPYC, Intel Xeon).", "a film's r²SCAN+rVV10 relaxation in VASP, with steps from PET-MAD, 8 runs (36 to 38 atoms): 414 to 1,343 s each on 16 vCPUs (AMD EPYC, Intel Xeon).", "relaxations with the learned potential PET-MAD, 4 runs (36 to 38 atoms): 20 to 25 s each on 8 vCPUs (AMD EPYC, Intel Xeon).", "a film's single points in VASP, in r²SCAN+rVV10, r²SCAN, PBEsol and the LDA, with Bader's charges by critic2, 2 runs (36 to 38 atoms): 462 to 688 s each on 16 vCPUs (AMD EPYC, Intel Xeon).", "a film's one-shot HSE06 single point in VASP, after one in r²SCAN+rVV10, 2 runs (36 to 38 atoms): 313 to 462 s each on 16 vCPUs (AMD EPYC).", "a film's HSE06 single point in VASP, after one in r²SCAN+rVV10, 2 runs (36 to 38 atoms): 2,430 to 2,987 s each on 32 vCPUs (AMD EPYC, Intel Xeon).", "a crystal's single points in VASP, in r²SCAN+rVV10, r²SCAN, PBEsol and the LDA, with Bader's charges by critic2 (12 atoms): 189 s on 8 vCPUs (AMD EPYC).", "a crystal's one-shot HSE06 single point in VASP, after one in r²SCAN+rVV10, 2 runs (12 atoms): 116 to 210 s each on 8 vCPUs (AMD EPYC).", "a crystal's HSE06 single point in VASP, after one in r²SCAN+rVV10 (12 atoms): 523 s on 16 vCPUs (Intel Xeon).", "a crystal's single points in VASP, in r²SCAN+rVV10, r²SCAN, PBEsol and the LDA, with Bader's charges by critic2 (12 atoms): 322 s on 16 vCPUs (AMD EPYC).", "a crystal's HSE06 single point in VASP, after one in r²SCAN+rVV10 (12 atoms): 929 s on 32 vCPUs (AMD EPYC).", "a molecule's r²SCAN+rVV10 relaxation in VASP, and its single points in the other functionals, 2 runs (2 to 3 atoms): 457 to 496 s each on 16 vCPUs (AMD EPYC)."]}